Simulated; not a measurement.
{"formula": "Ce4N2Te2S", "space_group": "C2/m", "property": "relaxed structure and formation energy", "method": {"name": "r²SCAN", "program": "dft", "known_error": "On compounds other than oxides and halides in our tests, it missed measured formation enthalpies by 0.06 eV per atom and volumes by 1.6% on average. Its competing phases and elements may have used any of our builds. Put on one zero, their energies agreed within 0.13 meV per atom in nine of ten, but about one magnetic run in fifty ended in another state."}, "notes": ["A learned potential took the relaxation's first steps, and DFT finished it. No distortion of lower symmetry was looked for, except any that an order of spins or orbitals brings, so the crystal may be unstable against one.", "The values with spin–orbit coupling rest on a further run, with no atom moved and the spins started along c. All the others leave it out.", "The hull is built from a list of measured and predicted phases of these elements, in the same method. Most of those were relaxed by a learned potential and then loosely by DFT, which in a few left the potential's cell as it was.", "The states at the Fermi level are averaged over about 0.1 eV.", "A label such as Ce1 counts that element's sites, in the structure's order.", "Our list of phases has no other structure of this formula, so none was compared.", "r²SCAN leaves the 4f electron of trivalent Ce at the Fermi level, which can make an insulator a metal. A partly filled 4f shell has several states in r²SCAN, and a calculation can end in one that is up to 0.1 eV per atom above the lowest.", "r²SCAN can give a metal moments that are too large, or that the real one lacks, and can choose the wrong order.", "The moment on Ce is the spin alone, without the orbital moment, which opposes the spin and is usually larger."], "caution": "Some of these results are doubtful; see the notes after them.", "structure": {"cell": {"a": 15.593, "b": 4.105, "c": 7.59, "beta": 110.03}, "sites": [["Ce", "4i", 0.2112, 0, 0.154], ["Ce", "4i", 0.4646, 0, 0.2342], ["N", "4i", 0.3256, 0, 0.0206], ["Te", "4i", 0.1326, 0, 0.5379], ["S", "2a", 0, 0, 0]], "relaxed_in": "r²SCAN", "before_relaxation": {"source": "a calculated one from the Alexandria database", "space_group": "C2/m", "cell": {"a": 15.35, "b": 4.038, "c": 7.478, "beta": 110.4}, "sites": [["Ce", "4i", 0.209, 0, 0.1551], ["Ce", "4i", 0.4672, 0, 0.2345], ["N", "4i", 0.3243, 0, 0.0197], ["Te", "4i", 0.1323, 0, 0.5376], ["S", "2a", 0, 0, 0]]}}, "values": {"formation_energy_eV_per_atom": -1.973, "energy_above_hull_meV_per_atom": 0, "cohesive_energy_eV_per_atom": 5.64, "band_gap_eV": 0.0, "states_at_fermi_level_per_eV_per_atom": 0.76, "unenhanced_sommerfeld_coefficient_mJ_per_K2_per_mol_of_atoms": 1.8, "density_g_per_cm3": 6.37, "volume_Å3_per_atom": 25.36, "magnetic_order": "ferromagnetic", "kind_of_order_is_decided_in_this_method": false, "net_moment_μB_per_formula_unit": 3.92, "formation_energy_with_spin_orbit_eV_per_atom": -1.968, "band_gap_with_spin_orbit_eV": 0.0, "states_at_fermi_level_with_spin_orbit_per_eV_per_atom": 0.79, "dimensions_of_bonding": 3, "is_polar": false, "nearest_neighbours_Å": {"Ce–N": 2.22, "Ce–S": 2.89, "Ce–Te": 3.36}, "neighbours": {"Ce1": "3 N (1 at 2.33 and 2 at 2.40 Å), 1 S at 3.09 Å and 3 Te (2 at 3.42 and 1 at 3.53 Å)", "Ce2": "1 N at 2.22 Å, 2 S at 2.89 Å, 4 Te (2 at 3.36 and 2 at 3.50 Å) and 4 Ce (1 at 3.79, 1 at 3.80 and 2 at 3.86 Å)", "N": "4 Ce (1 at 2.22, 1 at 2.33 and 2 at 2.40 Å)", "Te": "7 Ce at 3.36 to 3.53 Å", "S": "6 Ce (4 at 2.89 and 2 at 3.09 Å)"}, "shortest_distances_of_other_pairs_Å": {"Ce–Ce": 3.62}, "lowest_mixture_of_other_formulas": [{"formula": "Ce4N2Te3", "space_group": "Pnma", "share_of_atoms": 0.667, "formation_energy_eV_per_atom": -1.832, "structure_is_from": "the Materials Project"}, {"formula": "Ce4N2S3", "space_group": "Pnnm", "share_of_atoms": 0.333, "formation_energy_eV_per_atom": -2.166, "structure_is_by_analogy": true}], "energy_above_that_mixture_meV_per_atom": -30}, "notes_on_the_results": {"notes": ["Through its 3 N, 3 Te and 1 S, Ce1 shares a face with 1 Ce, edges with 11 Ce, and corners with 7 Ce. Through its 1 N, 4 Te and 2 S, Ce2 shares faces with 4 Ce, edges with 8 Ce, and corners with 8 Ce.", "The formation energy is relative to fcc Ce, N₂ molecules, trigonal Te and orthorhombic S₈.", "The relaxed crystal is itself among the listed phases, one from Alexandria.", "The magnetic order is undecided, since the lowest states are too close to rank with confidence."]}, "run_times": {"relaxation_and_ground_state": ["The learned potential PET-MAD, first guess at the structure, which DFT may not use (9 atoms): 10 s on 4 vCPUs (AMD EPYC).", "r²SCAN single point, 2 runs (9 atoms): 20 s (48 k-points, spin-polarised) and 25 s (192 k-points, light settings) on 4 vCPUs (Intel Xeon).", "r²SCAN single point, 8 runs (18 atoms, spin-polarised, light settings): from 26 s (96 k-points) to 68 s (120 k-points) on 16 vCPUs, summing to 6.0 min.", "r²SCAN relaxation (9 atoms, 200 k-points, spin-polarised, 8 steps): 3.9 min on 16 vCPUs (Intel Xeon).", "r²SCAN single point, 24 runs (spin-polarised): from 39 s (18 atoms, 96 k-points, light settings) to 2.6 min (9 atoms, 432 k-points) on 16 vCPUs, summing to 36 min.", "r²SCAN single point with band energies, 2 runs (9 atoms, 432 k-points, spin-polarised): 83 s (bands at 13 k-points) and 3.5 min (bands at 282 k-points) on 16 vCPUs.", "r²SCAN single point with density of states (9 atoms, 80 k-points, 640-point k-mesh for the density of states, spin-polarised): 67 s on 16 vCPUs (Intel Xeon).", "r²SCAN+SOC single point with density of states (9 atoms, 80 k-points, 640-point k-mesh for the density of states): 4.2 min on 16 vCPUs (AMD EPYC).", "Together these used 15 vCPU-hours."]}}